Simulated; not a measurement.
{"formula": "RbBeF3", "space_group": "P2_12_12_1", "property": "infrared spectrum", "method": {"name": "r²SCAN, from the harmonic vibrations at Γ and the Born charges", "program": "dft", "known_error": "In our tests of r²SCAN on 200 measured infrared and Raman lines of 41 crystals, half of the frequencies were within 1.6% and nine in ten within 7%, soft ones worst, but no intensity was compared with a measurement."}, "notes": ["By symmetry, the optical modes are 15A, seen in Raman spectra alone; and 14B1 + 14B2 + 14B3, seen in both Raman and infrared spectra.", "Only a few kinds of bond are examined in naming a mode's motion, so it may also stretch others.", "The lines are at their harmonic, transverse frequencies. Stability away from Γ wasn't calculated. Intensities are areas, averaged over directions and for a mole of the formula as it's written. A relative one has the largest as 100, and is null where symmetry forbids the line. Brackets give the direction of the field that is absorbed. Only the main shares of the kinetic energy are given.", "The remaining notes are on the crystal's structure and ground state.", "The gap of a halide in r²SCAN is typically 25 to 35% too narrow, by our tests."], "caution": "Some of these results are doubtful; see the notes after them.", "structure": {"cell": {"a": 4.612, "b": 5.71, "c": 12.288}, "sites": [["Rb", "4a", 0.2285, 0.1934, 0.3577], ["Be", "4a", 0.1679, 0.7869, 0.57], ["F", "4a", 0.1705, 0.2761, 0.9593], ["F", "4a", 0.2312, 0.6016, 0.6546], ["F", "4a", 0.237, 0.0366, 0.6018]], "relaxed_in": "r²SCAN", "starting_structure": "a calculated one from the Materials Cloud three-dimensional crystals database, as copied in the data set Massive Atomic Diversity"}, "values": {"infrared_active_lines": 42, "strongest_line_cm-1": 801, "its_intensity_km_per_mol": 386, "total_intensity_km_per_mol": 1525, "highest_polar_longitudinal_frequency_cm-1": 1016, "lines": [{"frequency_cm-1": 20, "symmetry": "B1 (∥ c)", "relative_intensity": 2, "raman_active": true, "kinetic_energy": "Rb 51%, F 44%"}, {"frequency_cm-1": 31, "symmetry": "A", "relative_intensity": null, "raman_active": true, "kinetic_energy": "Rb 54%, F 39%"}, {"frequency_cm-1": 34, "symmetry": "B2 (∥ b)", "relative_intensity": 0, "raman_active": true, "kinetic_energy": "F 57%, Rb 42%"}, {"frequency_cm-1": 38, "symmetry": "A", "relative_intensity": null, "raman_active": true, "kinetic_energy": "Rb 53%, F 45%"}, {"frequency_cm-1": 43, "symmetry": "B3 (∥ a)", "relative_intensity": 0, "raman_active": true, "kinetic_energy": "Rb 58%, F 40%"}, {"frequency_cm-1": 53, "symmetry": "B1 (∥ c)", "relative_intensity": 3, "raman_active": true, "kinetic_energy": "F 75%, Rb 21%"}, {"frequency_cm-1": 67, "symmetry": "A", "relative_intensity": null, "raman_active": true, "kinetic_energy": "Rb 90%"}, {"frequency_cm-1": 70, "symmetry": "B1 (∥ c)", "relative_intensity": 0, "raman_active": true, "kinetic_energy": "Rb 91%"}, {"frequency_cm-1": 76, "symmetry": "B2 (∥ b)", "relative_intensity": 0, "raman_active": true, "kinetic_energy": "Rb 91%"}, {"frequency_cm-1": 82, "symmetry": "B3 (∥ a)", "relative_intensity": 0, "raman_active": true, "kinetic_energy": "Rb 50%, F 48%"}, {"frequency_cm-1": 87, "symmetry": "B2 (∥ b)", "relative_intensity": 0, "raman_active": true, "kinetic_energy": "Rb 47%, F 46%"}, {"frequency_cm-1": 94, "symmetry": "A", "relative_intensity": null, "raman_active": true, "kinetic_energy": "F 58%, Rb 38%"}, {"frequency_cm-1": 96, "symmetry": "B3 (∥ a)", "relative_intensity": 0, "raman_active": true, "kinetic_energy": "Rb 75%, F 24%"}, {"frequency_cm-1": 103, "symmetry": "B2 (∥ b)", "relative_intensity": 3, "raman_active": true, "kinetic_energy": "F 71%, Rb 20%"}, {"frequency_cm-1": 111, "symmetry": "A", "relative_intensity": null, "raman_active": true, "kinetic_energy": "F 87%"}, {"frequency_cm-1": 113, "symmetry": "B3 (∥ a)", "relative_intensity": 3, "raman_active": true, "kinetic_energy": "F 82%"}, {"frequency_cm-1": 116, "symmetry": "B1 (∥ c)", "relative_intensity": 0, "raman_active": true, "kinetic_energy": "Rb 53%, F 42%"}, {"frequency_cm-1": 123, "symmetry": "B3 (∥ a)", "relative_intensity": 6, "raman_active": true, "kinetic_energy": "F 65%, Rb 29%"}, {"frequency_cm-1": 124, "symmetry": "A", "relative_intensity": null, "raman_active": true, "kinetic_energy": "F 57%, Rb 38%"}, {"frequency_cm-1": 130, "symmetry": "B1 (∥ c)", "relative_intensity": 5, "raman_active": true, "kinetic_energy": "F 74%, Rb 22%"}, {"frequency_cm-1": 131, "symmetry": "B2 (∥ b)", "relative_intensity": 7, "raman_active": true, "kinetic_energy": "F 58%, Rb 38%"}, {"frequency_cm-1": 155, "symmetry": "A", "relative_intensity": null, "raman_active": true, "kinetic_energy": "F 81%"}, {"frequency_cm-1": 165, "symmetry": "B3 (∥ a)", "relative_intensity": 2, "raman_active": true, "kinetic_energy": "F 81%"}, {"frequency_cm-1": 194, "symmetry": "B1 (∥ c)", "relative_intensity": 0, "raman_active": true, "kinetic_energy": "F 93%"}, {"frequency_cm-1": 194, "symmetry": "B2 (∥ b)", "relative_intensity": 0, "raman_active": true, "kinetic_energy": "F 95%"}, {"frequency_cm-1": 208, "symmetry": "B2 (∥ b)", "relative_intensity": 0, "raman_active": true, "kinetic_energy": "F 96%"}, {"frequency_cm-1": 210, "symmetry": "B1 (∥ c)", "relative_intensity": 0, "raman_active": true, "kinetic_energy": "F 97%"}, {"frequency_cm-1": 266, "symmetry": "A", "relative_intensity": null, "raman_active": true, "kinetic_energy": "F 98%"}, {"frequency_cm-1": 272, "symmetry": "B3 (∥ a)", "relative_intensity": 2, "raman_active": true, "kinetic_energy": "F 97%"}, {"frequency_cm-1": 282, "symmetry": "A", "relative_intensity": null, "raman_active": true, "kinetic_energy": "F 99%"}, {"frequency_cm-1": 287, "symmetry": "B3 (∥ a)", "relative_intensity": 0, "raman_active": true, "kinetic_energy": "F 98%"}, {"frequency_cm-1": 294, "symmetry": "B1 (∥ c)", "relative_intensity": 4, "raman_active": true, "kinetic_energy": "F 96%"}, {"frequency_cm-1": 294, "symmetry": "B2 (∥ b)", "relative_intensity": 0, "raman_active": true, "kinetic_energy": "F 97%"}, {"frequency_cm-1": 310, "symmetry": "A", "relative_intensity": null, "raman_active": true, "kinetic_energy": "F 86%"}, {"frequency_cm-1": 311, "symmetry": "B3 (∥ a)", "relative_intensity": 0, "raman_active": true, "kinetic_energy": "F 86%"}, {"frequency_cm-1": 395, "symmetry": "B2 (∥ b)", "relative_intensity": 1, "raman_active": true, "kinetic_energy": "F 94%"}, {"frequency_cm-1": 396, "symmetry": "B1 (∥ c)", "relative_intensity": 0, "raman_active": true, "kinetic_energy": "F 94%"}, {"frequency_cm-1": 422, "symmetry": "B2 (∥ b)", "relative_intensity": 0, "raman_active": true, "kinetic_energy": "F 92%"}, {"frequency_cm-1": 423, "symmetry": "B1 (∥ c)", "relative_intensity": 1, "raman_active": true, "kinetic_energy": "F 91%"}, {"frequency_cm-1": 429, "symmetry": "A", "relative_intensity": null, "raman_active": true, "kinetic_energy": "F 78%, Be 22%"}, {"frequency_cm-1": 430, "symmetry": "B3 (∥ a)", "relative_intensity": 15, "raman_active": true, "kinetic_energy": "F 78%, Be 21%"}, {"frequency_cm-1": 456, "symmetry": "A", "relative_intensity": null, "raman_active": true, "kinetic_energy": "F 85%, Be 15%"}, {"frequency_cm-1": 460, "symmetry": "B3 (∥ a)", "relative_intensity": 1, "raman_active": true, "kinetic_energy": "F 85%, Be 15%"}, {"frequency_cm-1": 604, "symmetry": "B2 (∥ b)", "relative_intensity": 0, "raman_active": true, "kinetic_energy": "F 98%"}, {"frequency_cm-1": 605, "symmetry": "B1 (∥ c)", "relative_intensity": 0, "raman_active": true, "kinetic_energy": "F 98%"}, {"frequency_cm-1": 624, "symmetry": "A", "relative_intensity": null, "raman_active": true, "kinetic_energy": "Be 64%, F 36%", "motion": "stretches Be–F"}, {"frequency_cm-1": 624, "symmetry": "B3 (∥ a)", "relative_intensity": 96, "raman_active": true, "kinetic_energy": "Be 64%, F 36%", "motion": "stretches Be–F"}, {"frequency_cm-1": 730, "symmetry": "B2 (∥ b)", "relative_intensity": 0, "raman_active": true, "kinetic_energy": "Be 91%", "motion": "stretches Be–F"}, {"frequency_cm-1": 732, "symmetry": "B1 (∥ c)", "relative_intensity": 0, "raman_active": true, "kinetic_energy": "Be 90%", "motion": "stretches Be–F"}, {"frequency_cm-1": 801, "symmetry": "B1 (∥ c)", "relative_intensity": 100, "raman_active": true, "kinetic_energy": "Be 79%, F 21%", "motion": "stretches Be–F"}, {"frequency_cm-1": 851, "symmetry": "A", "relative_intensity": null, "raman_active": true, "kinetic_energy": "Be 78%, F 22%", "motion": "stretches Be–F"}, {"frequency_cm-1": 853, "symmetry": "B3 (∥ a)", "relative_intensity": 10, "raman_active": true, "kinetic_energy": "Be 78%, F 22%", "motion": "stretches Be–F"}, {"frequency_cm-1": 870, "symmetry": "B2 (∥ b)", "relative_intensity": 32, "raman_active": true, "kinetic_energy": "Be 78%, F 22%", "motion": "stretches Be–F"}, {"frequency_cm-1": 922, "symmetry": "A", "relative_intensity": null, "raman_active": true, "kinetic_energy": "Be 81%, F 19%", "motion": "stretches Be–F"}, {"frequency_cm-1": 931, "symmetry": "B3 (∥ a)", "relative_intensity": 0, "raman_active": true, "kinetic_energy": "Be 81%, F 19%", "motion": "stretches Be–F"}, {"frequency_cm-1": 940, "symmetry": "B1 (∥ c)", "relative_intensity": 9, "raman_active": true, "kinetic_energy": "Be 82%, F 18%", "motion": "stretches Be–F"}, {"frequency_cm-1": 944, "symmetry": "B2 (∥ b)", "relative_intensity": 89, "raman_active": true, "kinetic_energy": "Be 82%, F 18%", "motion": "stretches Be–F"}]}, "ground_state": {"method": "r²SCAN", "program": "dft", "energy_above_hull_meV_per_atom": 0, "magnetic_order": "none"}, "notes_on_the_results": {"notes": ["The second strongest line, at 624 cm⁻¹, is 96% as strong as the strongest, so a small error could make them change places.", "The Born charges, as means over directions and each element's atoms, are 1.20 for Rb, 1.76 for Be and −0.99 for F. A line's dipole needn't follow from the mean Born charges, since their principal values run from −1.43 to −0.74 for F.", "The polar mode at 20 cm⁻¹ is so soft that a small error in the forces would move it far.", "The lowest vibration at Γ, at 20 cm⁻¹, is too near zero to tell whether the crystal would distort."]}, "run_times": {"this_property": ["r²SCAN DFPT Γ-point phonons, permittivity and Born charges with their ground state (20 atoms, 36 k-points, further k-points of its own for the field's response): 32 s on 16 vCPUs (AMD EPYC)."]}}